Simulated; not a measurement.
{"formula": "YPO4", "space_group": "I4_1/amd", "property": "point defect", "of": {"defect": "interstitial O"}, "method": {"name": "HSE06 supercell at one k-point, with the atoms held where r²SCAN left them after a search in PBEsol, and corrected for its size", "program": "VASP 6.6.1, with our DFT code for the band gap and the permittivities, and pydefect 0.10.1 for the correction", "known_error": "This sort of defect wasn't checked systematically, but donors' levels deeper than 0.1 eV were 0.3 eV from measured ones on average, and anion vacancies' 0.5 eV."}, "notes": ["Charges from +2 to −2 were calculated, in a supercell of 72 atoms whose images lie 9.8 Å apart. There, at one mean-value k-point, away from Γ, VASP relaxed 16 defect structures with PBEsol, and then, with r²SCAN, the best at each charge that the defect held. A relaxation stops, often at its first step in the second functional, once it is predicted to gain under 4 meV more in the first or 8 meV in the second, and that gain is counted. One that runs out of steps may have up to 50 meV left. The size correction (after Kumagai and Oba) uses a static permittivity of 8.2 to 9.3 by axis.", "Each charge's spin was chosen at a k-point that splits degenerate levels, and in PBEsol unless another came close there, so a higher one may be the true one. Only its likeliest places were calculated, so a lower one may have been missed. Only the nearest neighbours are listed, so longer bonds may be left out.", "The remaining notes are on the crystal's structure and ground state.", "The gap in r²SCAN is typically 20 to 30% too narrow, by our tests."], "caution": "Some of these results are doubtful; see the notes after them.", "values": {"host_band_gap_eV": 7.82, "stable_charges": null, "transition_levels": [{"charges": "+1/0", "above_valence_band_eV": 0.95, "below_conduction_band_eV": 6.87}, {"charges": "0/-1", "above_valence_band_eV": 3.95, "below_conduction_band_eV": 3.88}, {"charges": "-1/-2", "above_valence_band_eV": 4.65, "below_conduction_band_eV": 3.17}]}, "structure": {"origin_choice": 2, "cell": {"a": 6.904, "c": 6.026}, "sites": [["Y", "4a", 0, 0.75, 0.125], ["P", "4b", 0, 0.25, 0.375], ["O", "16h", 0, 0.0754, 0.2157]], "relaxed_in": "r²SCAN", "starting_structure": "a measured one from the Crystallography Open Database"}, "ground_state": {"method": "r²SCAN", "program": "our DFT code", "energy_above_hull_meV_per_atom": 0, "magnetic_order": "none"}, "notes_on_the_results": {"notes": ["VASP then ran HSE06 on five of the defect's structures and on the perfect cell, with the atoms held. Those are the states that were stable in r²SCAN or might become so, and the hybrid hasn't tested any other charge. The valence-band top is the perfect cell's highest level, moved by r²SCAN's step from its k-point to the true top, and the gap of 7.8 eV is HSE06's by our DFT code.", "The study in r²SCAN has these doubts. A separate search, for the crystal's doping limits, found this defect lower, with a formation energy at the valence-band top of 19.62 eV at a charge of −3. So which charges are stable isn't settled, nor is any level or energy that this undercuts. The hybrid ran only on its structures, so a level beside a charge of −3 isn't settled here either.", "As the Fermi level rises through the gap, the defect's charge seems to go from +1 to 0, then −1, then −2. (+1/0) lies 0.95 eV above the valence-band top and 6.87 eV below the conduction-band bottom. (0/−1) lies 3.95 eV above the valence-band top and 3.88 eV below the conduction-band bottom. (−1/−2) lies 4.65 eV above the valence-band top and 3.17 eV below the conduction-band bottom.", "Counting from the valence-band top, the study from r²SCAN's energies, in the same gap, has (+1/0) at 1.07 eV; (0/−1) at 3.75 eV; (−1/−2) at 4.72 eV.", "At a charge of −2, it has 2 P at 1.75 to 1.92 Å and 1 Y at 2.37 Å. At a charge of −1, with one unpaired electron and 91% of the atoms' spin on two O, it has 1 P at 1.60 Å and 1 Y at 2.40 Å, and one O atom has moved 0.8 Å away from it. At a charge of 0, it has 1 O at 1.50 Å. At a charge of +1, with one unpaired electron and 82% of the atoms' spin on two O, it has 1 O at 1.37 Å.", "At a charge of +1, HSE06 leaves a force of 1.2 eV/Å, net of any in the perfect cell, on an atom, so that state might gain up to some tenths of an eV by relaxing.", "HSE06 often makes so wide a gap too narrow, by a few tenths of an eV or, in the widest, by over 2 eV, so levels may lie further from one edge or both than is given, and one just inside the true gap may be missed.", "The remaining notes are on the crystal's structure and ground state.", "Learned potentials relaxed some other structures of this formula and put them higher, and DFT didn't calculate them, so one may still be lower."]}, "run_times": {"this_property": ["Our DFT code, r²SCAN single point (12 atoms, 4×4×4 k-mesh): 6 s on 4 vCPUs (AMD EPYC).", "Our DFT code, HSE06 single point with band energies (12 atoms, 32 k-points, bands at 3 k-points): 19 s on 16 vCPUs (AMD EPYC).", "Our DFT code, r²SCAN single point with band energies (12 atoms, 5×5×5 k-mesh, bands at 4 k-points): 7 s on 4 vCPUs (AMD EPYC).", "Our DFT code, r²SCAN DFPT Γ-point phonons, permittivity and Born charges with their ground state (12 atoms, 4×4×4 k-mesh, further k-points of its own for the field's response): 24 s on 16 vCPUs (Intel Xeon).", "pydefect, finite-size charge corrections, 19 runs: 2 to 4 s each on 4 vCPUs (AMD EPYC), summing to 55 s.", "Its runs, timed or not, include those on the perfect crystal, and the semilocal search for the defect's structures."]}}